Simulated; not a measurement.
{"material": "amorphous Si₂N₂O", "defect": "Ti in place of Si", "method": "These results are calculated by density functional theory, in the hybrid HSE06 unless a key names another functional. The film is modelled by 6 periodic cells, with no surface, which were chosen from 32 for a low energy, a wide gap and few dangling bonds. First the learned potential PET-MAD-S 1.6 quenched 1 from the melt at about 60 K/ps, with springs to keep hot anions from pairing; learned NEP potentials quenched 5 from the melt at about 4 K/ps and a chosen density, with springs against gas molecules, and the learned PET-MAD-S 1.6 annealed those. r²SCAN then aged each by keeping whichever of over 100 local disturbances lowered it, and r²SCAN+rVV10 relaxed it to zero stress. Plain r²SCAN then relaxed its atoms once more. Each site is a random Si atom of a cell. The film only relaxes about the defect, and isn't melted or annealed with it, so an impurity that was there during growth may be bonded otherwise. Our plane-wave PAW DFT code relaxed each charge at fixed volume and spin, first in r²SCAN (500 eV) from distorted starts and from the neighbouring charges' structures, and then in HSE06 (450 eV) from the best of those, at the k-point (¼, ¼, ¼), with Γ too for the band edges. Spin–orbit coupling and zero-point motion are left out. Charged cells have Kumagai and Oba's correction, and vertical levels that of Gake et al., both in our own code, with the film's dielectric constants from perturbation theory in r²SCAN, at Γ in one to three of its cells.", "known_error": "In our tests, mostly on vacancies, H and main-group guests in oxides and nitrides, a site's thermodynamic level in HSE06 moved by 0.05 eV in VASP at the same structures (root mean square), by 0.2 in a cell four times as large, and by 0.2 with 60% more starts, which moved a mean of six sites by 0.1. Most hardly moved, and a few by 1 eV or more. Those starts moved HSE06's vertical levels by 0.4 eV, and formation energies in both HSE06 and r²SCAN by 0.2, apart from two sites in Si₃N₄. Where we compared them, HSE06's gaps of such cells lay from about 1.5 eV under measured ones (SiO₂ and AlN) to about 1 over (Nb₂O₅), so whether a level near an edge is in a real film's gap isn't settled.", "check_against_measurements": "We found no measured level of an identified defect in an amorphous nitride. In HSE06, eleven vertical levels in amorphous oxides were 0.9 eV from measured absorption, photoemission and detrapping energies (root mean square), which misses our bar of 0.6, though an absorption also has the attraction that these leave out. The error in a change was 1.2 eV, against 2.1 for predicting none. HSE06's thermodynamic levels in two silicate glasses failed against redox potentials in melts: under 80% of pairs were in order, and changes were worse than predicting none. A melt compensates each charge and these cells don't, and the errors follow the defect's charge, by about 1 eV for each unit.", "definitions": "A level is the Fermi level at which two relaxed charges are equal in energy, whatever barrier lies between them. A vertical level keeps the atoms of its first charge, and has no attraction between electron and hole. Each method's edges are its own highest filled and lowest empty levels of the same cell with nothing added. They can be tail states, and they and the film's own traps can lie on the miscoordinated atoms that a fast quench leaves. U is the level at which a charge gains an electron less that at which it loses one. It is given only at sites where every carrier is on or beside the defect, and the spin on the Ti changes in both steps with no bond between anions made or broken, so its mean needn't be the difference of the mean levels. A carrier counts as spread if under about half of it lies in a sphere of 15 atoms' volume. So small a cell can't hold a shallow, hydrogen-like state. A state with no unpaired electron is spin-restricted. Each method has its own state of each charge, which is the lowest that it found, except that one with a spread carrier has to be 0.7 eV lower to count, and one with a carrier trapped elsewhere 0.5 eV. Charges that weren't tried can be lower, as the film itself can trap further carriers. A bond is any contact within 0.45 Å of the covalent radii's sum that no third atom bridges at over 80°. Formation energies have the Fermi level at the method's own valence edge, and exchange atoms with ω-Ti and Si. They leave out what the glass itself gained, where undoing the defect shows a gain. If the Ti held all the change, its formal valence would be the charge plus 4. An atom's spin or share is that in its Voronoi cell.", "charges_tried": ["+1", "0", "−1", "−2"], "site": "2 of 6", "place_angstrom": [9.17, 3.78, 7.54], "bonds_of_the_Si_that_was_there_in_r2scan": "O at 1.65, N at 1.66, N at 1.70, N at 1.73 Å", "the_host_cells_atoms_by_number_of_bonds_in_r2scan": {"N": {"3": 44}, "O": {"2": 21, "3": 1}, "Si": {"4": 43, "5": 1}}, "structure_before_relaxing_made_from_the_r2scan_host": {"lattice_angstrom": [[11.263, -0.016, 0.034], [-0.017, 10.903, 0.056], [0.034, 0.056, 10.665]], "positions_angstrom": {"N1": [6.02, 0.72, 3.54], "N2": [8.65, 7.94, 7.77], "N3": [4.71, 7.51, 4.01], "N4": [7.74, 3.04, 8.18], "N5": [6.32, 3.41, 5.76], "N6": [2.37, 7.29, 5.45], "N7": [6.5, 10.7, 0.97], "N8": [9.62, 5.68, 1.91], "N9": [10.69, 3.6, 8.2], "N10": [6.73, 6.62, 5.93], "N11": [1.25, 10.53, 1.09], "N12": [2.36, 8.03, 0.31], "N13": [1.79, 3.39, 8.07], "N14": [4.74, 6.95, 9.86], "N15": [2.64, 7.97, 8.29], "N16": [6.69, 5.69, 8.48], "N17": [4.61, 8.49, 6.54], "N18": [7.08, 6.24, 0.83], "N19": [3.99, 10.61, 2.2], "N20": [11.16, 1.14, 9.6], "N21": [6.16, 3.87, 10.51], "N22": [10.05, 3.63, 3.53], "N23": [0.13, 8.1, 6.72], "N24": [7.45, 0.67, 6.04], "N25": [9.88, 1.01, 4.5], "N26": [3.45, 3.3, 0.99], "N27": [0.91, 2.76, 0.24], "N28": [10.05, 10.53, 7.37], "N29": [9.3, 9.41, 5.38], "N30": [0.41, 9.38, 9.29], "N31": [7.08, 8.58, 10.02], "N32": [9.05, 10.04, 9.87], "N33": [0.37, 3.45, 5.36], "N34": [3.88, 5.75, 7.33], "N35": [4.93, 4.99, 4.56], "N36": [2.87, 6.47, 2.73], "N37": [0.07, 6.18, 4.13], "N38": [4.34, 9.75, 10.13], "N39": [4.14, 2.52, 3.79], "N40": [4.3, 4.11, 8.98], "N41": [4.5, 10.82, 5.25], "N42": [9.05, 2.83, 6.14], "N43": [6.81, 9.15, 4.66], "N44": [0.33, 7.7, 1.61], "O45": [0.87, 5.58, 6.73], "O46": [2.13, 9.99, 6.81], "O47": [8.67, 4.71, 10.08], "O48": [5.34, 8.25, 1.4], "O49": [2.15, 9.01, 3.32], "O50": [10.62, 1.09, 1.84], "O51": [9.45, 7.24, 10.31], "O52": [1.65, 5.37, 0.57], "O53": [4.24, 11.06, 7.78], "O54": [6.55, 0.19, 8.98], "O55": [9.15, 7.69, 3.39], "O56": [7.66, 3.94, 2.01], "O57": [3.64, 3.22, 6.32], "O58": [5.13, 4.85, 2.14], "O59": [8.9, 5.35, 7.1], "O60": [8.79, 10.11, 2.89], "O61": [8.21, 1.54, 2.19], "O62": [2.38, 0.68, 3.57], "O63": [4.5, 1.57, 9.88], "O64": [5.68, 2.27, 1.63], "O65": [7.86, 5.13, 4.17], "O66": [1.39, 3.97, 2.74], "Si67": [4.98, 9.83, 1.1], "Si68": [5.76, 7.96, 5.31], "Si69": [3.78, 10.08, 6.59], "Si70": [7.27, 4.25, 9.29], "Si71": [7.35, 10.28, 10.2], "Si72": [10.47, 6.95, 2.75], "Si73": [2.31, 10.43, 2.49], "Si74": [4.16, 0.69, 3.67], "Si75": [7.44, 2.35, 6.53], "Si76": [3.55, 8.22, 9.74], "Si77": [7.74, 6.49, 7.34], "Si78": [1.84, 6.79, 1.35], "Si79": [8.65, 8.37, 9.45], "Si80": [8.77, 5.95, 0.44], "Si81": [2.97, 7.76, 3.92], "Si82": [6.52, 4.7, 1.21], "Si83": [4.6, 3.12, 10.29], "Si84": [6.26, 10.78, 5.0], "Si85": [4.7, 3.4, 5.12], "Si86": [1.82, 3.86, 1.15], "Si87": [3.39, 7.29, 6.86], "Si88": [8.44, 8.99, 4.02], "Si89": [8.8, 4.58, 2.96], "Si90": [10.44, 10.63, 9.03], "Si91": [3.3, 4.08, 7.65], "Si92": [0.54, 2.77, 9.19], "Si93": [6.69, 1.04, 2.08], "Si94": [9.17, 0.13, 5.87], "Si95": [4.92, 0.19, 9.16], "Si96": [4.42, 5.98, 3.3], "Si97": [4.96, 5.7, 8.7], "Si98": [6.57, 5.06, 5.15], "Si99": [0.39, 1.11, 0.57], "Si100": [9.43, 0.71, 2.86], "Si101": [6.05, 7.44, 0.16], "Si102": [0.29, 4.42, 3.88], "Si103": [0.62, 4.0, 6.96], "Si104": [0.92, 8.96, 0.34], "Si105": [0.73, 6.83, 5.68], "Si106": [1.29, 8.92, 7.8], "Si107": [9.85, 8.82, 6.84], "Si108": [4.48, 3.11, 2.29], "Si109": [10.15, 2.64, 4.91], "Ti110": [9.17, 3.78, 7.54]}}, "gap_in_hse06_ev": 4.63, "gap_in_r2scan_ev": 3.67, "levels": [{"charges": "+1/0", "above_valence_edge_in_hse06_ev": 0.3, "below_conduction_edge_in_hse06_ev": 4.33, "above_valence_edge_in_r2scan_ev": -0.18, "notes_on_hse06": ["Here a carrier lies mainly on the film's atoms beyond the defect's first neighbours at charge +1, in a trap that the film has anyway or that the defect made."]}, {"charges": "0/−1", "above_valence_edge_in_hse06_ev": 3.2, "below_conduction_edge_in_hse06_ev": 1.43, "above_valence_edge_in_r2scan_ev": 2.72}, {"charges": "−1/−2", "above_valence_edge_in_hse06_ev": 4.65, "below_conduction_edge_in_hse06_ev": -0.02, "above_valence_edge_in_r2scan_ev": 3.82, "notes_on_hse06": ["Here it lies above the conduction edge, so charge −2 is at best metastable."]}], "vertical_levels": [{"from_charge": "0", "to_charge": "−1", "above_valence_edge_in_hse06_ev": 4.18, "below_conduction_edge_in_hse06_ev": 0.45}, {"from_charge": "−1", "to_charge": "0", "above_valence_edge_in_hse06_ev": 2.17, "below_conduction_edge_in_hse06_ev": 2.45}, {"from_charge": "−2", "to_charge": "−1", "above_valence_edge_in_hse06_ev": 2.36, "below_conduction_edge_in_hse06_ev": 2.27}], "u_by_charge_in_hse06_ev": {"−1": 1.45}, "states_in_hse06": [{"charge": "+1", "unpaired_electrons": 1, "carriers": "some trapped elsewhere in the film", "lowest_of_the_charges_tried_at_fermi_levels": "below 0.30 eV", "formation_energy_in_r2scan_ev": 0.41, "correction_included_in_hse06_ev": 0.34, "bonds_of_the_added_Ti": "N at 1.79, O at 1.82, N at 1.89, N at 1.94, O at 2.38 Å", "atoms_with_most_spin": [{"atom": "N1", "spin": 0.72, "from_the_added_atom_angstrom": 6.2, "bonds": "Si at 1.71, Si at 1.72, Si at 1.95 Å"}], "unpaired_electrons_tried_in_either_method": [1], "starts": {"HSE06": 3, "r²SCAN": 14}, "largest_force_ev_per_angstrom": 0.011, "relaxed_positions_of_atoms_that_moved_over_0.15_angstrom": {"N4": [7.52, 3.0, 8.2], "N9": [10.85, 3.61, 8.35], "N42": [9.09, 2.72, 6.28], "O47": [8.63, 4.71, 9.92], "O59": [8.85, 5.49, 6.93], "O65": [7.79, 5.21, 4.05], "Si70": [7.12, 4.26, 9.25], "Si92": [0.69, 2.7, 9.22], "Ti110": [9.18, 3.9, 7.75]}}, {"charge": "0", "unpaired_electrons": 0, "lowest_of_the_charges_tried_at_fermi_levels": "above 0.30 eV and below 3.20 eV", "formation_energy_in_r2scan_ev": 0.23, "bonds_of_the_added_Ti": "N at 1.80, O at 1.82, N at 1.87, N at 1.93, O at 2.42 Å", "unpaired_electrons_tried_in_either_method": [0], "starts": {"HSE06": 1, "r²SCAN": 7}, "largest_force_ev_per_angstrom": 0.012, "relaxed_positions_of_atoms_that_moved_over_0.15_angstrom": {"N4": [7.53, 3.01, 8.18], "N9": [10.84, 3.58, 8.32], "O47": [8.64, 4.71, 9.92], "O59": [8.87, 5.51, 6.94], "Si92": [0.69, 2.69, 9.21], "Ti110": [9.18, 3.89, 7.72]}}, {"charge": "−1", "unpaired_electrons": 1, "carriers": "on or beside the defect", "lowest_of_the_charges_tried_at_fermi_levels": "above 3.20 eV", "formation_energy_in_r2scan_ev": 2.95, "correction_included_in_hse06_ev": 0.19, "bonds_of_the_added_Ti": "O at 1.86, N at 1.86, N at 2.01, N at 2.03, O at 2.42 Å", "atoms_with_most_spin": [{"atom": "Ti110", "spin": 0.78}], "unpaired_electrons_tried_in_either_method": [1], "starts": {"HSE06": 1, "r²SCAN": 9}, "largest_force_ev_per_angstrom": 0.008, "relaxed_positions_of_atoms_that_moved_over_0.15_angstrom": {"N4": [7.44, 2.96, 8.18], "N5": [6.46, 3.44, 5.63], "N9": [10.86, 3.59, 8.36], "N13": [1.92, 3.29, 8.02], "N22": [9.96, 3.69, 3.65], "N42": [9.13, 2.54, 6.33], "O57": [3.83, 3.17, 6.35], "O59": [8.83, 5.53, 6.79], "O65": [7.78, 5.3, 4.04], "Si92": [0.69, 2.7, 9.21], "Ti110": [9.15, 3.97, 7.74]}}, {"charge": "−2", "unpaired_electrons": 0, "carriers": "on or beside the defect", "formation_energy_in_r2scan_ev": 6.77, "correction_included_in_hse06_ev": 0.88, "bonds_of_the_added_Ti": "N at 1.75, O at 1.92, N at 2.12, N at 2.13, Si at 2.41, O at 2.61 Å", "other_minima": [{"uncorrected_energy_over_this_in_hse06_ev": -0.06, "unpaired_electrons": 2, "carriers": "some trapped elsewhere in the film"}], "unpaired_electrons_tried_in_either_method": [0, 2], "starts": {"HSE06": 2, "r²SCAN": 15}, "largest_force_ev_per_angstrom": 0.019, "relaxed_positions_of_atoms_that_moved_over_0.15_angstrom": {"N4": [7.6, 2.97, 8.21], "N5": [6.48, 3.43, 5.7], "N9": [10.64, 3.83, 9.2], "N13": [1.68, 3.34, 7.98], "N22": [9.95, 3.7, 3.65], "N27": [1.16, 2.58, 0.3], "N33": [0.5, 3.35, 5.22], "N40": [4.14, 4.15, 9.03], "N42": [9.27, 2.35, 6.37], "O47": [8.49, 4.81, 10.06], "O57": [3.79, 3.17, 6.41], "O65": [7.76, 5.26, 4.05], "Si92": [0.61, 2.78, 9.32], "Si94": [9.2, 0.34, 5.93], "Si103": [0.46, 3.97, 6.86], "Ti110": [9.51, 3.84, 7.86]}}]}